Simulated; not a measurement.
{"formula": "La2Fe2Ga2C", "space_group": "C2/m", "property": "Bader charges", "method": {"name": "r²SCAN, with Bader's analysis of the density", "program": "our DFT code", "known_error": "In our tests on over 100 crystals, our DFT code's and VASP's mean charges of an element differed by 0.01 e in the median, and by about 0.3 e at most, in perchlorates, where our DFT code's match a calculation with all the electrons."}, "notes": ["A Bader charge is not an oxidation state: in a salt it's usually smaller, and in an alloy it also counts how the atoms share the space.", "Our own script averages the atoms' charges, and gives any maximum of the density on a bond between two like atoms of a non-metal or metalloid to those atoms.", "Electrons between the atoms, as in an electride, count as an atom's unless the density has a maximum there.", "The remaining notes are on the crystal's structure and ground state.", "r²SCAN puts the magnetic metals Cr, Fe and Co too low in energy beside many of their compounds, so one that has been made can seem unstable, most of all where that element is among its competing phases.", "r²SCAN can give a metal moments that are too large, or that the real one lacks, and can choose the wrong order."], "values": {"mean_charges_e": {"La": 1.51, "Fe": 0.02, "Ga": -0.79, "C": -1.48}, "mean_basin_volumes_Å3": {"La": 22.5, "Fe": 15.4, "Ga": 22.5, "C": 14.4}}, "structure": {"cell": {"a": 11.393, "b": 4.235, "c": 7.35, "beta": 130.42}, "sites": [["La", "4i", 0.4415, 0, 0.7093], ["Fe", "4i", 0.1922, 0, 0.093], ["Ga", "4i", 0.1665, 0, 0.7302], ["C", "2a", 0, 0, 0]], "relaxed_in": "r²SCAN", "starting_structure": "a calculated one from the Alexandria database"}, "ground_state": {"method": "r²SCAN", "program": "our DFT code", "energy_above_hull_meV_per_atom": 81, "magnetic_order": "antiferromagnetic"}, "run_times": {"this_property": ["Our DFT code, r²SCAN single point with Bader charges (7 atoms, 672 k-points, spin-polarised): 81 s on 16 vCPUs (Intel Xeon)."]}}